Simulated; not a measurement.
{"material": "amorphous SiO₂/largely crystalline HfO₂ with an oxide layer of 50% In and 50% Sc", "family": "dipole layers between amorphous silica and largely crystalline hafnia", "design": {"dopant": "In", "codopant": "Sc", "share": 50}, "added_cations_1e14_per_cm2": {"In": 3.63, "Sc": 3.63}, "method": "Learned potentials made this structure. NEP89 quenched the two films, and PET-MAD relaxed them, and then, with every mass set to 25 u, melted the middle of the stack at 5000 K, held it at 3200 K for 4.5 ps, cooled it to 1400 K in 9 ps and then to 100 K, and relaxed it. r²SCAN at 500 eV (PAW, Γ point, dipole correction) then relaxed it for up to 12 steps, towards 0.12 eV/Å. Atoms tagged 0 stayed where the potentials put them, and those tagged 2 moved as one body. The undoped stacks' and crystalline oxides' values were calculated beforehand in the DFT code, with the same PAW files. A threshold shift is the vacuum step of a blank, which is the same stack with a layer of HfO₂, less this stack's.", "check_against_measurements": "This method missed its check: for six elements, differences between mean shifts were 0.32 V off, where 0.25 was allowed and predicting no change gives 0.44. That supports a large change's direction, and not its size. The other quantities are unchecked. No measured shift was compared for In. Measured with Sc alone, in other stacks: −0.05 V for a whole film of its oxide, with fixed charge taken out (Adachi et al., ECS Transactions 11(4), 157, 2007).", "limits": "There is no silicon channel, gate metal or fixed charge, and the layer was put at the interface by hand. The potentials have no explicit long-range electrostatics. PET-MAD's energies favour large dipoles more than r²SCAN's do, so it probably exaggerates differences between layers. The slab's free faces can set its gap. The melt's height is fixed by an assumed volume for each oxide, which the added thickness mostly repeats.", "note": "This is one small glass. Its step scatters from glass to glass by 0.6 to 1.2 V, depending on the layer, so only the mean of many is a prediction. A state's shares are as the DFT code divides it among the atoms, and another division would give other shares.", "zero_of_the_shifts": "The blank only adds HfO₂ to HfO₂, which should shift nothing, yet its vacuum step lies 0.26 ± 0.05 V from that of the stack with no layer, for an unknown cause. So the zero of these shifts is unsure by about that much, and those from the blank were mostly more negative than the measured ones. This layer's mean shift is negative from the blank and positive from the stack with no layer, so the calculation doesn't show which way it moves a threshold.", "threshold_shift_of_all_cells_V": {"mean": -0.08, "standard_error": 0.066, "cells": 127, "mean_from_the_stack_with_no_layer": 0.192}, "r2SCAN": {"vacuum_step_hafnia_less_silica_eV": -1.908, "slab_gap_eV": 3.233, "highest_filled_state_shares": {"O": 0.94, "Si": 0.01, "Hf": 0.03, "Sc": 0.01, "In": 0.01}, "lowest_empty_state_shares": {"O": 0.53, "Si": 0.03, "Hf": 0.06, "Sc": 0.04, "In": 0.34}, "threshold_shift_V": -0.478, "largest_force_left_eV_per_angstrom": 0.093, "dopants": {"In": {"effective_coordination_number": 4.57, "oxygen_bond_angstrom": 2.117, "share_of_its_oxygens_on_Si": 0.56, "share_of_its_oxygens_on_Hf": 0.38}, "Sc": {"effective_coordination_number": 4.7, "oxygen_bond_angstrom": 2.06, "share_of_its_oxygens_on_Si": 0.62, "share_of_its_oxygens_on_Hf": 0.31}}, "Si_O_Si_bridges": 40, "oxygens_on_one_Si": 16, "O_O_bonds": 0}, "structure_from_the_learned_potentials": {"cell_angstrom": [10.5, 10.5, 29.0], "elements": "O Si Si Si O O O Si O O O Si Si O Si O Si Si Si O Si O O Si O O O Si Si O O O O O Si O O Si O O Si O O O O Si O O Si O O O O Si O Si O O O Si Si O O Si O O O O O O O O Hf O O Hf O O O O Hf O O Hf Hf O Hf O O O Hf O Hf O O O O O Hf O Hf O O O Hf O O Hf O O Hf Hf O O Hf O O O O Hf Hf O O O O Hf O Hf O O Hf O O O Hf O O O Hf O Hf O O Hf O O O O O O Sc In O In Sc O O O Sc In In O O Sc", "tags": "11100011111001000110111001011001110001011000001100101011000001110010000121212211121221122211111221212111221211112122221122111122221211222222112111111111111111111111", "positions_angstrom": [[6.182, 3.485, 14.754], [4.569, 2.608, 11.17], [6.446, 7.26, 9.422], [1.159, 3.825, 6.192], [6.919, 7.622, 6.208], [6.469, 1.469, 6.429], [10.394, 4.149, 10.169], [9.886, 3.941, 11.726], [9.781, 0.443, 12.992], [7.729, 0.386, 11.362], [5.107, 7.806, 10.205], [8.874, 3.632, 6.517], [10.361, 4.846, 8.692], [5.323, 7.35, 14.881], [3.841, 4.795, 5.996], [1.033, 4.197, 7.778], [7.846, 0.888, 7.106], [6.859, 0.767, 10.054], [4.542, 9.309, 10.128], [4.77, 3.497, 5.597], [8.011, 6.487, 11.993], [9.996, 0.942, 10.3], [8.864, 5.627, 15.288], [8.081, 8.376, 7.091], [1.217, 0.791, 8.428], [9.084, 5.27, 12.091], [1.856, 8.238, 7.609], [4.043, 7.222, 15.896], [0.563, 10.45, 9.635], [8.982, 2.022, 6.811], [10.392, 9.069, 9.061], [4.876, 3.173, 12.679], [3.879, 9.564, 11.571], [6.896, 6.183, 13.148], [2.26, 1.358, 7.326], [3.602, 4.779, 7.595], [3.718, 9.927, 8.819], [9.131, 1.098, 11.639], [2.317, 4.683, 5.403], [5.929, 2.031, 10.485], [5.169, 2.374, 14.136], [7.567, 8.204, 8.651], [1.594, 2.268, 6.177], [10.159, 4.002, 5.566], [4.715, 6.122, 5.674], [6.066, 3.047, 6.48], [3.631, 5.66, 15.391], [5.9, 10.058, 9.858], [0.318, 7.854, 8.085], [0.245, 6.421, 8.858], [1.537, 10.127, 10.888], [8.157, 9.908, 6.55], [2.242, 0.188, 13.427], [4.162, 3.597, 8.537], [8.832, 2.68, 11.797], [10.326, 6.305, 15.511], [7.372, 3.883, 5.955], [3.384, 2.216, 8.138], [7.768, 0.681, 8.692], [3.17, 9.232, 7.443], [5.41, 7.195, 6.684], [4.105, 3.801, 10.146], [7.272, 6.396, 10.508], [2.717, 0.154, 11.89], [5.585, 6.609, 8.199], [2.811, 0.039, 6.549], [3.345, 1.563, 11.343], [9.612, 7.793, 6.964], [8.996, 4.578, 7.84], [4.389, 8.449, 6.752], [5.712, 3.369, 8.052], [3.145, 8.538, 15.785], [4.306, 0.221, 23.168], [4.447, 8.905, 19.514], [5.778, 0.222, 21.783], [3.252, 0.178, 19.429], [3.013, 8.979, 23.54], [8.298, 7.22, 21.589], [3.785, 2.378, 14.995], [7.282, 0.4, 18.062], [0.68, 1.954, 18.079], [8.301, 3.721, 21.59], [7.218, 9.022, 19.926], [4.306, 3.722, 23.171], [6.89, 5.474, 22.075], [4.562, 7.101, 17.505], [0.733, 5.452, 18.135], [5.773, 7.223, 21.781], [0.207, 1.971, 23.591], [0.206, 8.973, 23.593], [5.882, 1.996, 18.48], [1.839, 7.234, 18.029], [8.648, 3.701, 19.468], [7.192, 2.066, 20.0], [9.722, 1.972, 19.697], [3.052, 0.222, 21.582], [5.454, 8.97, 23.596], [10.114, 7.106, 16.986], [9.558, 3.721, 23.171], [4.407, 5.574, 19.588], [1.639, 5.476, 22.069], [2.119, 3.794, 17.878], [0.896, 5.168, 16.016], [5.828, 0.923, 14.09], [1.643, 1.974, 22.068], [0.522, 7.225, 21.778], [6.458, 5.502, 16.17], [6.893, 1.972, 22.076], [1.903, 1.941, 19.775], [10.039, 0.304, 17.877], [6.006, 9.198, 18.183], [8.446, 7.24, 19.502], [5.778, 3.723, 21.784], [9.668, 5.617, 19.452], [1.642, 8.974, 22.066], [0.527, 0.223, 21.777], [0.204, 5.473, 23.594], [5.451, 5.473, 23.597], [0.641, 9.596, 15.72], [3.359, 3.762, 19.501], [9.556, 7.222, 23.171], [8.304, 0.216, 21.59], [1.881, 5.402, 19.908], [8.416, 8.904, 14.804], [4.425, 1.993, 19.862], [8.711, 0.191, 19.452], [3.05, 3.724, 21.587], [9.561, 0.22, 23.17], [8.264, 5.474, 23.544], [8.267, 1.974, 23.545], [0.649, 9.008, 17.63], [3.01, 5.478, 23.54], [2.089, 0.14, 17.732], [7.322, 3.589, 17.898], [6.891, 8.972, 22.074], [3.046, 7.231, 21.585], [0.525, 3.724, 21.778], [3.014, 1.975, 23.539], [4.303, 7.224, 23.169], [5.454, 1.972, 23.596], [3.222, 7.288, 19.457], [10.028, 3.678, 17.884], [8.264, 8.971, 23.547], [5.909, 5.444, 18.138], [6.375, 9.228, 16.261], [8.65, 1.956, 15.336], [7.172, 7.305, 17.94], [4.761, 0.37, 17.955], [0.461, 3.503, 12.885], [8.806, 7.868, 12.203], [5.52, 5.39, 14.252], [7.949, 3.864, 15.86], [4.802, 3.678, 17.953], [10.482, 1.998, 14.246], [9.903, 8.766, 13.551], [9.686, 8.771, 19.187], [1.932, 9.04, 19.91], [0.298, 7.181, 14.287], [7.227, 7.451, 15.652], [2.548, 3.835, 15.768], [7.429, 0.193, 15.149], [1.205, 2.079, 15.916], [7.142, 5.421, 19.851], [2.405, 10.371, 15.434]]}, "structure_after_r2SCAN": {"cell_angstrom": [10.5, 10.5, 29.0], "elements": "O Si Si Si O O O Si O O O Si Si O Si O Si Si Si O Si O O Si O O O Si Si O O O O O Si O O Si O O Si O O O O Si O O Si O O O O Si O Si O O O Si Si O O Si O O O O O O O O Hf O O Hf O O O O Hf O O Hf Hf O Hf O O O Hf O Hf O O O O O Hf O Hf O O O Hf O O Hf O O Hf Hf O O Hf O O O O Hf Hf O O O O Hf O Hf O O Hf O O O Hf O O O Hf O Hf O O Hf O O O O O O Sc In O In Sc O O O Sc In In O O Sc", "tags": "11100011111001000110111001011001110001011000001100101011000001110010000121212211121221122211111221212111221211112122221122111122221211222222112111111111111111111111", "positions_angstrom": [[6.399, 3.86, 14.382], [4.59, 2.684, 11.06], [6.446, 7.269, 9.409], [1.159, 3.825, 6.192], [6.919, 7.622, 6.208], [6.469, 1.469, 6.429], [10.469, 4.179, 10.147], [9.989, 4.084, 11.699], [9.895, 0.663, 12.802], [7.745, 0.564, 11.359], [5.132, 7.84, 10.222], [8.874, 3.632, 6.517], [10.361, 4.846, 8.692], [5.414, 7.75, 14.418], [3.841, 4.795, 5.996], [1.033, 4.197, 7.778], [7.846, 0.888, 7.106], [6.857, 0.831, 10.041], [4.529, 9.333, 10.146], [4.77, 3.497, 5.597], [8.221, 6.7, 11.825], [9.945, 1.058, 10.162], [9.112, 6.102, 14.998], [8.081, 8.376, 7.091], [1.217, 0.791, 8.428], [9.216, 5.438, 12.044], [1.856, 8.238, 7.609], [4.225, 7.662, 15.521], [0.498, 10.487, 9.602], [8.982, 2.022, 6.811], [10.392, 9.069, 9.061], [4.841, 3.288, 12.538], [3.772, 9.596, 11.55], [7.19, 6.667, 13.092], [2.26, 1.358, 7.326], [3.602, 4.779, 7.595], [3.718, 9.927, 8.819], [9.142, 1.313, 11.524], [2.317, 4.683, 5.403], [5.962, 2.139, 10.399], [5.381, 2.656, 13.978], [7.567, 8.204, 8.651], [1.594, 2.268, 6.177], [10.159, 4.002, 5.566], [4.715, 6.122, 5.674], [6.066, 3.047, 6.48], [3.811, 6.066, 15.06], [5.876, 10.124, 9.98], [0.318, 7.854, 8.085], [0.245, 6.421, 8.858], [1.421, 10.207, 10.924], [8.157, 9.908, 6.55], [2.282, 0.664, 13.262], [4.162, 3.597, 8.537], [8.872, 2.881, 11.737], [10.584, 6.762, 15.181], [7.372, 3.883, 5.955], [3.384, 2.216, 8.138], [7.768, 0.681, 8.692], [3.17, 9.232, 7.443], [5.41, 7.195, 6.684], [4.094, 3.904, 10.109], [7.306, 6.409, 10.475], [2.701, 0.305, 11.756], [5.585, 6.609, 8.199], [2.811, 0.039, 6.549], [3.393, 1.601, 11.073], [9.612, 7.793, 6.964], [8.996, 4.578, 7.84], [4.389, 8.449, 6.752], [5.712, 3.369, 8.052], [3.355, 9.0, 15.483], [4.646, 0.699, 22.715], [4.777, 9.358, 19.074], [6.119, 0.7, 21.33], [3.618, 0.637, 19.006], [3.354, 9.457, 23.088], [8.639, 7.699, 21.136], [4.064, 2.652, 14.944], [7.614, 0.833, 17.493], [0.99, 2.433, 17.749], [8.642, 4.2, 21.137], [7.531, 9.514, 19.46], [4.646, 4.2, 22.718], [7.23, 5.953, 21.622], [4.837, 7.542, 17.091], [1.047, 5.926, 17.758], [6.114, 7.701, 21.328], [0.547, 2.449, 23.138], [0.547, 9.451, 23.141], [6.197, 2.451, 17.982], [2.159, 7.69, 17.616], [8.954, 4.186, 19.022], [7.508, 2.484, 19.51], [10.022, 2.45, 19.307], [3.393, 0.701, 21.13], [5.794, 9.449, 23.143], [10.416, 7.584, 16.644], [9.898, 4.2, 22.718], [4.752, 6.04, 19.172], [1.98, 5.954, 21.616], [2.43, 4.27, 17.498], [1.146, 5.612, 15.658], [6.086, 1.238, 13.953], [1.984, 2.452, 21.615], [0.862, 7.703, 21.325], [6.652, 5.921, 15.718], [7.234, 2.45, 21.623], [2.254, 2.422, 19.39], [10.369, 0.781, 17.511], [6.311, 9.609, 17.709], [8.768, 7.71, 19.04], [6.118, 4.201, 21.331], [9.987, 6.096, 19.055], [1.983, 9.452, 21.614], [0.867, 0.702, 21.325], [0.545, 5.951, 23.141], [5.792, 5.951, 23.144], [0.925, 10.18, 15.399], [3.711, 4.229, 19.064], [9.896, 7.701, 22.718], [8.644, 0.694, 21.138], [2.229, 5.884, 19.486], [8.709, 9.25, 14.401], [4.778, 2.447, 19.397], [8.988, 0.682, 18.992], [3.391, 4.202, 21.134], [9.901, 0.698, 22.717], [8.605, 5.953, 23.092], [8.607, 2.452, 23.093], [0.957, 9.468, 17.26], [3.351, 5.956, 23.087], [2.419, 0.608, 17.371], [7.643, 4.076, 17.435], [7.232, 9.45, 21.621], [3.387, 7.71, 21.132], [0.866, 4.203, 21.326], [3.355, 2.453, 23.087], [4.643, 7.702, 22.716], [5.795, 2.45, 23.144], [3.553, 7.742, 19.016], [10.356, 4.15, 17.517], [8.605, 9.45, 23.094], [6.226, 5.916, 17.711], [6.601, 9.542, 15.792], [8.932, 2.335, 15.011], [7.455, 7.718, 17.522], [5.087, 0.808, 17.5], [0.603, 3.662, 12.791], [9.064, 8.06, 11.789], [5.626, 5.77, 13.95], [8.228, 4.275, 15.372], [5.124, 4.144, 17.525], [10.832, 2.021, 14.063], [10.143, 9.055, 13.084], [9.992, 9.255, 18.786], [2.262, 9.509, 19.468], [0.603, 7.601, 13.951], [7.419, 7.801, 15.017], [2.75, 4.236, 15.391], [7.78, 0.552, 14.918], [1.505, 2.504, 15.662], [7.472, 5.872, 19.422], [2.773, 10.904, 15.244]]}, "run_times": ["melt and quench of 2 cells with the learned potential PET-MAD, 64 runs (164 atoms): 2,557 to 7,213 s each on 4 vCPUs (AMD EPYC, Intel Xeon).", "r²SCAN relaxation, 128 runs (164 atoms): 101 to 719 s each on 16 vCPUs (AMD EPYC, Intel Xeon).", "HSE06 single point, 4 runs (164 atoms): 594 to 761 s each on 16 vCPUs (AMD EPYC, Intel Xeon)."]}